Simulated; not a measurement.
{"formula": "Mo5Si3", "space_group": "I4/mcm", "property": "dilute substitutional solute", "of": {"solute": "Ag"}, "method": {"name": "r²SCAN supercell, relaxed in a fixed cell and corrected for its strain", "program": "dft", "known_error": "In pure non-magnetic metals, plain r²SCAN missed 22 measured heats of solution by 0.13 eV on average and up to 0.5, 32 changes of volume by 0.6 Å³ and up to 3.8, with transition metals' the worst, and 18 bindings with a vacancy by 0.07 eV and up to 0.2, and all three heats at saturation were 0.3 to 0.7 eV too high; no compound was checked."}, "notes": ["One atom of Ag took the place of one of Mo or Si in a supercell of 48 atoms that repeats every 9.6 Å, and the atoms were relaxed in the fixed cell. Each of four unlike sites was calculated.", "No site between the atoms was calculated. Each relaxation kept its starting symmetry, so a lower form with less would have been missed. Zero-point motion and the entropy of vibrations are left out.", "An element's sites are numbered in the order in which the structure lists them."], "structure": {"cell": {"a": 9.64, "c": 4.895}, "sites": [["Mo", "4b", 0, 0.5, 0.25], ["Mo", "16k", 0.0768, 0.2239, 0], ["Si", "4a", 0, 0, 0.25], ["Si", "8h", 0.1672, 0.6672, 0]], "relaxed_in": "r²SCAN", "starting_structure": "a measured one from the Crystallography Open Database"}, "values": {"replaces": "Mo", "site": ["Mo", "16k", 0.0768, 0.2239, 0], "heat_of_solution_from_its_element_eV": 1.92, "chemical_potential_of_the_replaced_atom_for_that_heat_from_its_element_eV": -0.31, "heat_of_solution_at_saturation_eV": 1.92, "change_of_volume_Å3_per_solute_atom": 2.7}, "ground_state": {"method": "r²SCAN", "program": "dft", "energy_above_hull_meV_per_atom": 0, "magnetic_order": "none"}, "notes_on_the_results": {"notes": ["Its heat of solution on Mo2 is 1.92 eV, counted from fcc Ag (space group Fm-3m). That is for the growth of the host that favours the solute most, with a chemical potential, counted from the element at 0 K, of −0.31 eV for Mo, in equilibrium with solid MoSi₂ from the Materials Project. It would be 2.22 eV on Si2, 2.25 eV on Si1 and 2.33 eV on Mo1, in the growth that favours each. So those differences aren't site preferences. In a growth in which the host is poorest in Mo, the Ag prefers the site of Mo2 to that of Si2 by 0.49 eV. In a growth in which the host is poorest in Si, the Ag prefers the site of Mo2 to that of Si2 by 0.17 eV. None of the compounds of Ag that were calculated would form first in that growth, so the heat at saturation is the same. The higher that is, the less dissolves.", "Relaxing moves the nearest atoms: 6 Si by 0.03 Å outwards on average; 5 Mo by 0.04 Å outwards on average. By the cell's stress and the host's bulk modulus, each atom of Ag would swell the crystal by 2.7 Å³, or 19% of a mean atom's volume. The Ag has next to no moment."]}, "run_times": {"this_property": ["Choice of a supercell: 2 s on 16 vCPUs (AMD EPYC).", "r²SCAN single point, 11 runs: from 31 s (48 atoms, 3×3×3 k-mesh, spin-polarised) to 2.5 min (48 atoms, 200 k-points) on 16 vCPUs (AMD EPYC), summing to 12 min.", "r²SCAN relaxation in a fixed cell, 8 runs (48 atoms, 3×3×3 k-mesh): from 25 s (5 steps) to 56 s (7 steps) on 16 vCPUs (AMD EPYC), summing to 4.6 min.", "Together these used 4.5 vCPU-hours.", "Its runs, timed or not, include those on the perfect crystal, but not any shared ones behind its elements' energies and its competing phases."]}}